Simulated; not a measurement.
{"property": "formation energy and charge levels of a defect in a 2D semiconductor or insulator", "host": "monolayer PtSe₂ (1T)", "formula": "PtSe2", "defect": "vanadium (V) on a site of Se", "symbol": "V_Se", "series": ["Atoms on a site of Se, in monolayer PtSe₂, with what is put in changing", "Monolayers with V on the site of an anion, with the host changing"], "method": "Plane-wave PAW DFT in our DFT code, on a free-standing monolayer that repeats only in its plane, with no symmetry and no vibrations. r²SCAN+rVV10 made 78 rough relaxations in a cell of 36 sites at one k-point, from different sites, remade bonds, random moves and net spins, and from the lowest neutral shapes among 120 relaxations in a learned potential. The search had no starts from the learned potential PET-MAD. In 3,051 other cases its starts gave a neutral form over 0.1 eV (4% of a typical gap) below the other first starts' in 1.0%, and such a form of another defect in 2.4%. That test covered only neutral states. r²SCAN+rVV10 relaxed the lowest few at each charge in the main cell of 75 sites at Γ, and HSE06, which has no dispersion here, relaxed the lowest few of those, and each charge's shape at the next. r²SCAN+rVV10 also tried HSE06's lowest. rev-vdW-DF2 relaxed only r²SCAN+rVV10's lowest, or failing that HSE06's. Each of these three functionals has its own lattice, which is held. Forces were brought under 0.025 eV/Å. The charges from −2 to +2 were tried. The screened hybrid is a single point on HSE06's structure. It is r²SCAN with a share of exact exchange that follows the sheet's calculated screening, from 6% at short range to 100% at long range. Spin–orbit coupling is only in the values that name it, which are single points with any moment along the normal. Each listed charge's lowest state in the main cell was tested by our DFT code's search for lower electronic states. A charged cell is corrected to a lone defect by our own form of the dielectric-slab correction (after Komsa and others, Phys. Rev. X 4, 031044), with r²SCAN+rVV10's static polarisabilities and the far atoms' potentials.", "lab_check_and_known_error": "This kind missed its lab check for levels, sites and ionisation energies, and passed it for the type of doping. The levels were measured by tunnelling in Mo and W dichalcogenides on substrates, while these sheets are free, and are themselves uncertain by 0.1 to 0.35 eV. With spin–orbit shifts added, HSE06's one-electron levels missed 21 measured depths by 0.30 eV on average (14% of the gap, against a mark of 10%), mostly by being shallower, and ordered 87% of clearly different pairs rightly. Its charge transition levels missed 12 by 0.29 eV (15%), the screened hybrid's by 0.27 (14%), and both ordered only 55% rightly. HSE06 had the measured type of doping in 24 of 26 cases, and the site, shape or spin in 10 of 14, some of them measured on thicker crystals, and two hosts' ionisation energies missed by 3% on average. Before doubtful measurements were set aside those were 25 of 29, 10 of 15 and, for three hosts, 6%. No formation energy was checked against a measurement. In r²SCAN+rVV10, and mostly in Mo and W dichalcogenides, a cell about twice as large moved formation energies and levels by 0.02 eV on average (under 1% of the mean energy or gap), though a shallow carrier's can move by 0.2. In that functional VASP repeated 49 formation energies to 0.02 eV on average (0.7% of their mean size), and 99 levels to under 0.01 eV (0.3% of the gap). In 59 cases from across this kind, a search with three times the starts found an HSE06 state that was over 0.1 eV lower (4% of a typical gap) at 10 of 195 charges, by up to 0.85 eV, though at none in a Mo or W dichalcogenide.", "definitions": "A defect counts as named while its guests stay near their sites and no other atom leaves its own by most of a bond. Other defects of the same atoms, such as swaps, weren't searched in full. Charge transition levels are thermodynamic, between the lowest shapes and spins found at each charge, and include the weakly screened energy of charging a sheet in vacuum. Of the band gaps, only the screened hybrid's and G₀W₀'s have that energy too, so a level just beyond another method's edge (a negative depth) can be inside a free sheet's gap. The screened hybrid's depths can be a few tenths of an eV too large, as its gap is mostly wider than G₀W₀'s and lacks spin–orbit coupling. A substrate or a dielectric would narrow the gap, and make donors and acceptors shallower. A carrier spreads over the cell if its mean weight on the outer half of the atoms is over 60% of that on all. A charge that is only such a carrier isn't counted, and a method that doesn't hold a charge has no value for its levels. A defect that is positive at mid-gap acts as a donor, and one that is negative as an acceptor, while a neutral one may still be a deep trap. There two charges are given where a level lies within 0.1 eV, and a neutral defect's spread carrier counts as given up. The screening length is 2π times the in-plane polarisability. One-electron levels are Kohn–Sham eigenvalues above that method's valence band, aligned by the far atoms with no charge correction. They're among the ten bands on either side of the last filled one, less those that spread over the cell. Without spin or spin–orbit coupling each holds two electrons. HSE06's solid reservoirs have r²SCAN+rVV10's cells, which are scaled to its own minimum unless they hold layers, chains or molecules. In a limit that is rich in one of the host's elements, the monolayer sets the other's, and no further compound is considered. A method in which the monolayer is unstable against its elements has no such limits. Heights count from the bent sheet, and nearest atoms are in Å from the defect's middle, with z along the normal. Moments are Hirshfeld's. A small v is a vacancy.", "notes": ["HSE06 suits metals poorly, so its formation energies that rest on metallic Pt are less sure, though the levels don't rest on that. In HSE06, r²SCAN+rVV10 and rev-vdW-DF2 that metal has a cohesion of about 4.9, 6.1 and 5.9 eV an atom.", "HSE06 suits metals poorly, so its formation energies that rest on metallic vanadium are less sure, though the levels don't rest on that. In HSE06, r²SCAN+rVV10 and rev-vdW-DF2 that metal has a cohesion of about 3.5, 4.9 and 5.6 eV an atom.", "V_Se(+1) has opposed moments in HSE06, which favours them, so it may be a broken-symmetry stand-in for the true spin state. Its largest moment is 1.9 μB there, and 1.3 in r²SCAN+rVV10.", "V_Se(0) has opposed moments in HSE06, which favours them, so it may be a broken-symmetry stand-in for the true spin state. Its largest moment is 1.8 μB there, and 1.4 in r²SCAN+rVV10.", "In r²SCAN+rVV10 the level to the charge +2 lies well inside the valence band, and isn't listed.", "In HSE06 the level to the charge -2 lies well inside the conduction band, and isn't listed."], "host_values": {"lattice_constants_Å": {"HSE06": [3.692], "r²SCAN+rVV10": [3.684], "rev-vdW-DF2": [3.719]}, "bonds_in_HSE06_Å": {"Pt–Se": [2.5]}, "band_gap_eV": {"HSE06": 1.98, "screened hybrid": 2.47, "r²SCAN+rVV10": 1.57, "rev-vdW-DF2": 1.3, "r²SCAN+rVV10 with spin–orbit coupling": 1.4, "G₀W₀ from r²SCAN, on HSE06's structure": 2.35}, "valence_band_from_the_vacuum_eV": {"HSE06": -6.13, "screened hybrid": -6.44, "r²SCAN+rVV10": -5.95, "rev-vdW-DF2": -5.86, "r²SCAN+rVV10 with spin–orbit coupling": -5.75}, "static_screening_length_in_r²SCAN+rVV10_Å": 45.9, "formation_energy_eV_per_formula_unit": {"HSE06": -1.55, "r²SCAN+rVV10": -1.06, "rev-vdW-DF2": -0.88}}, "formation_energy_when_neutral_eV": {"caution": "Some of these results are doubtful; see the notes after them.", "from non-magnetic bcc V and solid Se (P3_121)": {"HSE06": 1.34, "r²SCAN+rVV10": 1.84, "rev-vdW-DF2": 2.09}, "on the two limits": "They are lower bounds, since a guest's own compounds with the host's elements may form first, which can raise them by several eV.", "Pt-rich, with V from non-magnetic bcc V": {"HSE06": 0.57, "r²SCAN+rVV10": 1.31, "rev-vdW-DF2": 1.65}, "Se-rich, with V from non-magnetic bcc V": {"HSE06": 1.34, "r²SCAN+rVV10": 1.84, "rev-vdW-DF2": 2.09}, "notes_on_the_results": {"caution": ["The defect overlaps its images, so this value depends on the cell's size. In r²SCAN+rVV10 it moves by +0.20 eV from Γ to the zone's boundary."]}}, "charge_with_the_Fermi_level_at_mid_gap": {"HSE06": "0", "screened hybrid": "0", "r²SCAN+rVV10": "0", "rev-vdW-DF2": "0"}, "charges_stable_within_the_gap": {"HSE06": [0, -1], "screened hybrid": [1, 0, -1]}, "charge_transition_levels": [{"transition": "(+1/0)", "from_the_vacuum_eV": {"HSE06": -6.19, "screened hybrid": -6.21, "r²SCAN+rVV10": -6.13, "rev-vdW-DF2": -6.0}, "above_the_valence_band_eV": {"HSE06": -0.05, "screened hybrid": 0.23, "r²SCAN+rVV10": -0.18, "rev-vdW-DF2": -0.14}, "below_the_conduction_band_eV": {"HSE06": 2.03, "screened hybrid": 2.24, "r²SCAN+rVV10": 1.75, "rev-vdW-DF2": 1.45}}, {"transition": "(0/-1)", "from_the_vacuum_eV": {"HSE06": -4.92, "screened hybrid": -4.77, "r²SCAN+rVV10": -4.64, "rev-vdW-DF2": -4.55, "r²SCAN+rVV10 with spin–orbit coupling": -4.62}, "above_the_valence_band_eV": {"HSE06": 1.21, "screened hybrid": 1.67, "r²SCAN+rVV10": 1.31, "rev-vdW-DF2": 1.31, "r²SCAN+rVV10 with spin–orbit coupling": 1.13}, "below_the_conduction_band_eV": {"HSE06": 0.77, "screened hybrid": 0.8, "r²SCAN+rVV10": 0.26, "rev-vdW-DF2": -0.01, "r²SCAN+rVV10 with spin–orbit coupling": 0.26}}], "agreement_of_the_methods": "HSE06, r²SCAN+rVV10 and rev-vdW-DF2 agree on the sign of the formation energy from the elements, and span 0.75 eV, or 36% of the largest. HSE06, screened hybrid, r²SCAN+rVV10 and rev-vdW-DF2 agree on its charge at mid-gap. From the vacuum, the 4 functionals' (+1/0) levels span 0.21 eV, or 11% of HSE06's gap. From the vacuum, the 4 functionals' (0/-1) levels span 0.37 eV, or 19% of HSE06's gap.", "states": [{"charge": 1, "method": "HSE06", "net_spin_μB": 0, "structure": "One V lies 0.26 Å inwards from a site of Se, with 3 Pt at 2.43 Å and 3 Se at 3.14 Å.", "largest_moments_μB": ["V 1.88", "Se -0.31", "Se -0.30", "Se -0.30", "Pt -0.10", "Pt -0.10", "Pt -0.10"], "Bader_charges_e": ["V +1.32"], "one_electron_levels_in_the_gap_eV": {"HSE06": ["0.39: up, empty, 71% on Se, 18% on Pt, 11% on V", "1.79 (×2): up, empty, 47% on Se, 30% on Pt, 22% on V", "1.96 (×2): up, empty, 51% on V, 29% on Se, 20% on Pt"]}, "charge_correction_eV": 0.78, "nearest_atoms": ["V 0.00 0.00 1.02", "Pt 0.00 -2.18 -0.06", "Pt 1.89 1.09 -0.06", "Pt -1.89 1.09 -0.05", "Se 1.84 -1.06 -1.30", "Se -1.84 -1.06 -1.30", "Se 0.00 2.13 -1.30", "Se 1.83 -3.19 1.27", "Se -1.83 -3.19 1.27", "Se -1.86 3.19 1.27", "Se 3.68 0.01 1.27", "Se 1.85 3.19 1.27", "Se -3.69 0.01 1.27"]}, {"charge": 0, "method": "HSE06", "net_spin_μB": 1, "structure": "One V lies 0.25 Å inwards from a site of Se, with 3 Pt at 2.42 Å and 3 Se at 3.16 Å.", "largest_moments_μB": ["V 1.83", "Se -0.16", "Se -0.16", "Se -0.16", "Pt -0.07", "Pt -0.07", "Pt -0.07"], "Bader_charges_e": ["V +1.28"], "one_electron_levels_in_the_gap_eV": {"HSE06": ["0.16: up, filled, 71% on Se, 18% on Pt, 11% on V", "1.89 (×2): up, empty, 45% on Se, 32% on Pt, 23% on V"], "r²SCAN+rVV10 with spin–orbit coupling": ["0.03: filled", "1.09 (×2): empty"]}, "nearest_atoms": ["V 0.00 0.00 1.00", "Pt 0.00 -2.16 -0.08", "Pt -1.87 1.08 -0.08", "Pt 1.87 1.08 -0.08", "Se 1.84 -1.06 -1.34", "Se -1.84 -1.06 -1.34", "Se 0.00 2.13 -1.34", "Se 1.83 -3.18 1.26", "Se -1.83 -3.18 1.26", "Se -1.84 3.18 1.26", "Se 3.67 0.01 1.26", "Se 1.84 3.18 1.26", "Se -3.68 0.01 1.26"], "next_states_found": [{"higher_by_eV": {"HSE06": 0.27}, "net_spin_μB": 3, "structure": "One V lies 0.07 Å inwards and 0.07 Å sideways from a site of Se, with 3 Pt at 2.47 (×2) and 2.57 Å and 1 Se at 3.23 Å."}]}, {"charge": -1, "method": "HSE06", "net_spin_μB": 2, "structure": "One V lies 0.20 Å inwards from a site of Se, with 3 Pt at 2.45 Å and 3 Se at 3.17 Å.", "largest_moments_μB": ["V 2.33", "Se -0.08", "Se -0.08", "Se -0.06"], "Bader_charges_e": ["V +1.23"], "one_electron_levels_in_the_gap_eV": {"HSE06": ["0.13: up, filled, 67% on Se, 19% on V, 15% on Pt", "0.20: up, filled, 72% on Se, 17% on Pt, 11% on V", "0.32: up, filled, 63% on Se, 20% on V, 17% on Pt", "0.11: down, filled, 77% on Se, 18% on Pt, 5% on V", "0.36 (×2): down, filled, 70% on Se, 21% on Pt, 9% on V"], "r²SCAN+rVV10 with spin–orbit coupling": ["0.02: filled", "0.07: filled", "0.11: filled", "0.21: filled", "0.29: filled", "0.42: filled", "0.58: filled"]}, "charge_correction_eV": 0.69, "nearest_atoms": ["V 0.00 0.00 1.06", "Pt 0.00 -2.18 -0.05", "Pt 1.88 1.08 -0.08", "Pt -1.89 1.08 -0.07", "Se 1.82 -1.06 -1.31", "Se -1.82 -1.06 -1.31", "Se 0.00 2.11 -1.32", "Se 3.68 0.01 1.25", "Se -3.68 0.01 1.25", "Se 1.85 3.18 1.25", "Se -1.85 3.18 1.25", "Se 1.83 -3.21 1.26", "Se -1.84 -3.21 1.26"], "next_states_found": [{"higher_by_eV": {"HSE06": 0.59}, "net_spin_μB": 4, "structure": "One V lies 0.07 Å outwards and 0.07 Å sideways from a site of Se, with 3 Pt at 2.55 (×2) and 2.64 Å."}]}], "lowest_neutral_shapes_of_the_search": [{"method": "r²SCAN+rVV10, roughly, in the small cell", "above_the_lowest_eV": 0.0, "net_spin_μB": 1, "structure": "One V lies 0.31 Å inwards from a site of Se, with 3 Pt at 2.38 Å and 3 Se at 3.15 (×2) and 3.17 Å."}, {"method": "r²SCAN+rVV10, roughly, in the small cell", "above_the_lowest_eV": 0.95, "net_spin_μB": 5, "structure": "One V lies 0.15 Å outwards from a site of Se, with 3 Pt at 2.60 and 2.62 (×2) Å."}, {"method": "r²SCAN+rVV10, roughly, in the small cell", "above_the_lowest_eV": 1.43, "net_spin_μB": 3, "structure": "One Pt lies 1.33 Å along the normal and 0.62 Å sideways from a site of Pt, with 4 Se at 2.38 (×2), 2.45 and 2.78 Å and 1 V at 2.59 Å. From it, that site's other neighbours are 1 Se at 3.79 Å. One V lies 0.70 Å along the normal and 1.05 Å sideways from a site of Pt, with 3 Se at 2.52, 2.60 and 2.69 Å and 3 Pt at 2.59, 2.69 and 3.20 Å. A site of Se is empty, and around it Pt–Pt is 3.66 Å, against 3.68 Å in the perfect sheet. Those two sites are 2.51 Å apart. The sheet bends by 0.1 Å across the cell."}], "run_times": ["r²SCAN+rVV10 single point in our DFT code (36 atoms): 16 s on 4 vCPUs (AMD EPYC).", "r²SCAN+rVV10 rough relaxations of the search, up to eight in turn, in our DFT code, 18 runs (36 atoms): 97 to 2,603 s each on 4 vCPUs (AMD EPYC 9755).", "relaxations with a learned potential, and not DFT (36 atoms): 6 s on one shared H100.", "r²SCAN+rVV10 single point in our DFT code, 6 runs (75 atoms): 33 to 396 s each on 16 vCPUs (AMD EPYC, AMD EPYC 9755, Intel Xeon 6975P-C).", "r²SCAN+rVV10 relaxation in our DFT code, 14 runs (75 atoms): 240 to 861 s each on 16 vCPUs (AMD EPYC 9755, Intel Xeon 6975P-C).", "HSE06 single point in our DFT code (75 atoms): 15 s on one H200.", "HSE06 relaxation in our DFT code, 12 runs (75 atoms): 18 to 32 s each on one H100.", "HSE06 search for a lower electronic state in our DFT code, 4 runs (75 atoms): 36 to 73 s each on one H100.", "r²SCAN+rVV10 search for a lower electronic state in our DFT code, 4 runs (75 atoms): 439 to 1,200 s each on 16 vCPUs (AMD EPYC 9755).", "screened hybrid single point in our DFT code (75 atoms): 23 s on one H200.", "screened hybrid single point with a search for a lower electronic state in our DFT code, 4 runs (75 atoms): 94 to 201 s each on one H100.", "rev-vdW-DF2 single point in our DFT code (75 atoms): 21 s on 16 vCPUs (AMD EPYC).", "rev-vdW-DF2 relaxation with a search for a lower electronic state in our DFT code, 4 runs (75 atoms): 236 to 543 s each on 16 vCPUs (AMD EPYC 9755).", "r²SCAN+rVV10 spin–orbit single point in our DFT code (75 atoms): 12 s on one H100.", "r²SCAN+rVV10 spin–orbit single point with a search for a lower electronic state in our DFT code, 4 runs (75 atoms): 34 to 94 s each on one H100."]}